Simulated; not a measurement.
{"formula": "Y3Cu4Si2", "space_group": "P-62m", "property": "plasma frequency and Fermi velocity", "method": {"name": "r²SCAN", "program": "The DFT code and BoltzTraP2 26.3.1", "known_error": "In our tests on 28 metals, its plasma frequencies missed the measured ones by 13% in the median and were mostly too high, most of all in the magnets Fe and FeSn, at 1.7 and 2.6 times the measured."}, "notes": ["BoltzTraP2 interpolated the bands from 126 irreducible k-points. The sums over the Fermi surface are at 300 K, without spin–orbit coupling. The plasma frequency is Drude's, unscreened. All electrons are taken to have one mean free path λ, which isn't calculated. Correlations that make electrons heavier are left out."], "structure": {"cell": {"a": 6.734, "c": 4.103}, "sites": [["Y", "3f", 0.408, 0, 0], ["Cu", "1a", 0, 0, 0], ["Cu", "3g", 0.7598, 0, 0.5], ["Si", "2d", "1/3", "2/3", 0.5]], "relaxed_in": "r²SCAN", "starting_structure": "a calculated one from the Alexandria database"}, "values": {"plasma_frequency_eV": 3.79, "rms_fermi_velocity_1e5_m_per_s": 4.59, "resistivity_times_mean_free_path_1e-16_ohm_m2": 16.4, "lowest_plasma_frequency_eV": 3.42, "highest_plasma_frequency_eV": 4.44, "resistivity_times_mean_free_path_along_best_axis_1e-16_ohm_m2": 11.2, "resistivity_times_mean_free_path_along_worst_axis_1e-16_ohm_m2": 21.3}, "ground_state": {"method": "r²SCAN", "program": "dft", "energy_above_hull_meV_per_atom": 81, "magnetic_order": "none"}, "notes_on_the_results": {"notes": ["The plasma frequency is 3.42 eV in the ab plane and 4.44 along c, with a root mean square of 3.79. On their own k-mesh, these sums have 0.47 states per eV and atom at the Fermi level.", "The resistivity times λ is 21.3 × 10⁻¹⁶ Ω m² in the ab plane and 11.2 along c, with a harmonic mean of 16.4.", "The remaining notes are on the crystal's structure and ground state.", "Another structure of this formula, one from Alexandria in space group C2/m, lies 55 meV per atom below the crystal."]}, "run_times": {"this_property": ["r²SCAN single point with band energies, 2 runs (9 atoms, 360 k-points): 26 s (bands at 48 k-points) and 39 s (bands at 126 k-points) on 4 vCPUs (Intel Xeon).", "r²SCAN single point with band energies (9 atoms, 360 k-points, bands at 320 k-points): 33 s on 16 vCPUs (Intel Xeon).", "BoltzTraP2, band interpolation and Boltzmann transport, 2 runs (9 atoms, 4 bands): 3 s (48 irreducible k-points) and 3 s (126 irreducible k-points) on 4 vCPUs (AMD EPYC).", "Together these used 14 vCPU-minutes."]}}